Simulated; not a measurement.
{"formula": "Tl4Ce3S8", "space_group": "R-3m", "property": "spin–orbit splittings at the band edges", "method": {"name": "r²SCAN with spin–orbit coupling", "program": "dft", "known_error": "In our tests on 11 semiconductors with no atom heavier than tellurium, r²SCAN's split-off energies were typically 5% under the measured ones (in Carrier and Wei, arXiv:cond-mat/0403409), while its gaps are usually too narrow, and its spin splittings have had only one test against measurement (Sakano et al., arXiv:1205.3005)."}, "notes": ["The bands, and so the gap, were made self-consistent with spin–orbit coupling, with no atom moved.", "The crystal has an inversion, which with time reversal keeps every level twofold, so no band's spins are split.", "Coordinates of k are in the reciprocal axes of the conventional cell.", "The remaining notes are on the crystal's structure and ground state.", "r²SCAN leaves the 4f electron of trivalent Ce at the Fermi level, which can make an insulator a metal. A partly filled 4f shell has several states in r²SCAN, and a calculation can end in one that is up to 0.1 eV per atom above the lowest.", "The ground state's two gaps alone don't show whether spin–orbit coupling has inverted the bands.", "With spin–orbit coupling a gap in r²SCAN+rVV10 is usually too narrow, unless the bands are inverted, so it needn't be nearer the real one than the gap without."], "caution": "Some of these results are doubtful; see the notes after them.", "structure": {"cell": {"a": 8.295, "c": 23.043}, "sites": [["Tl", "3a", 0, 0, 0], ["Tl", "3b", 0, 0, 0.5], ["Tl", "6c", 0, 0, 0.3592], ["Ce", "9d", 0.5, 0, 0.5], ["S", "6c", 0, 0, 0.2268], ["S", "18h", 0.1504, 0.8496, 0.1016]], "relaxed_in": "r²SCAN+rVV10", "starting_structure": "a calculated one from the Alexandria database"}, "values": {"r²SCAN_gap_without_the_coupling_eV": 0.31, "r²SCAN_gap_with_the_coupling_eV": 0.18, "valence_top_at": "zone-boundary point k = (0, 0.5, 1)", "conduction_bottom_at": "zone-boundary point k = (0, 0, 1.5)", "valence_spin_splitting_meV": 0, "valence_spin_splitting_coefficient_α_eV_Å": 0, "conduction_spin_splitting_meV": 0, "conduction_spin_splitting_coefficient_α_eV_Å": 0}, "ground_state": {"method": "r²SCAN+rVV10", "program": "dft", "energy_above_hull_meV_per_atom": 133, "magnetic_order": "none"}, "notes_on_the_results": {"notes": ["In so narrow a gap the coupling may have inverted the bands, which this calculation doesn't check.", "Without the coupling, neither edge is a threefold level that lies clear of the other bands, so no split-off energy is given.", "The remaining notes are on the crystal's structure and ground state.", "In r²SCAN+rVV10, a gap as narrow as this crystal's is often half the real one, or less.", "Its Ce comes out tetravalent, with no moment, which is doubtful in a compound without N, O, F or Cl: in our tests Ce was trivalent in all 30 such compounds that had a gap and a measured structure, though most of their formulas ask for that. So the real crystal, if it exists, may have moments on Ce, and then a narrower gap or none, whatever the method's usual error."]}, "run_times": {"this_property": ["r²SCAN single point, 2 runs (15 atoms): 5 s (25 k-points) and 8 s (108 k-points) on 4 vCPUs (AMD EPYC).", "r²SCAN single point with band energies, 3 runs (15 atoms, 4×4×4 k-mesh): from 10 s (bands at 28 k-points) to 17 s (bands at 51 k-points) on 16 vCPUs (Intel Xeon), summing to 39 s.", "r²SCAN+SOC single point with band energies (15 atoms, 50 k-points, with a search for the band edges over many further k-points): 24 s on 16 vCPUs (Intel Xeon).", "Together these used 18 vCPU-minutes."]}}